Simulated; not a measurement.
{"material": "amorphous Y₀.₈Ta₀.₂O₁.₇ on 4H-SiC", "family": "amorphous insulators on GaN and silicon carbide", "design": {"channel": "4H-SiC", "host": "Y", "guest": "Ta", "share": 0.2, "nitrogen": 0}, "what": "one periodic stack of amorphous Y₀.₈Ta₀.₂O₁.₇ and 4H-SiC(0001), with two interfaces", "formula": "Ta7Y27C120H24O70Si120", "method": "Quenched from the melt with the learned potential PET-MAD, and partly relaxed in r²SCAN with the channel's inner planes held. The barriers use this stack's line-up, HSE06 edges for the channel, and dielectric-dependent PBE0 edges for the vibrating glass. The channel is two mirrored halves, whose backs are capped with hydrogen and face each other across a gap.", "check_against_measurements": {"summary": "Barriers for holes were compared with 18 photoemission values from three groups, mostly of simple oxides on GaN. A change of insulator within one group's values was 0.63 eV off, against 1.03 eV for predicting no change, but among the metal oxides alone it was hardly better than predicting no change. Barriers for electrons failed the same check (1.6 eV off, no better than no change), and oxynitrides, the interface's own dipole and the other properties are unchecked.", "properties": {"barrier for holes": {"bar": "missed, with an error in a change of 0.63 eV, where 0.5 was allowed and predicting no change gives 1.03", "least_change_taken_as_resolved": "0.65 eV"}}, "failed": {"barrier for electrons": "an error in a change of 1.63 eV, against a bar of 0.50 and 1.60 for predicting no change"}}, "known_limit": "Against 12 measured cases on GaN and SiC, ten of this method's conduction edges were within about 0.8 eV, as often high as low. MgO's was about 3 eV too low, and that of an oxide of Al and Ti 1.5 eV too high. So a change in the barrier for electrons between insulators was no better than predicting none.", "caveats": ["By our own rule, a cell is partly crystallised if its cations' strongest Bragg peak is over half a perfect crystal's. Glassy ones have 0.15 to 0.4 of it, and some lie between.", "The hybrid's gaps of these glasses can miss those of real films by about 2 eV either way. Silica's is 9.9 eV against a measured 8.9 (Afanas'ev and Stesmans, 2000), and MgO's barriers on GaN are 2.3 eV for holes and 0.1 for electrons, against a measured 1.2 and 2.8 (Supardan and colleagues, 2019)."], "quench_ps": 13.8, "partly_crystallised": false, "strongest_bragg_peak_of_the_cations": 0.385, "barriers_ev": {"electrons": -0.026, "holes": 2.727}, "r2scan_gap_at_one_k_point_ev": 1.663, "largest_force_left_ev_angstrom": 0.099, "structure_from_learned_potential": {"lattice_angstrom": [[9.228, 5.328, 0.0], [-9.228, 5.328, 0.0], [0.0, 0.0, 45.091]], "sites_fractional": [["Si", 0.0016, 0.5047, 0.608], ["Si", 0.1667, 0.8357, 0.6067], ["Si", 0.0016, 0.0034, 0.6083], ["Si", 0.166, 0.3341, 0.6097], ["Si", 0.3323, 0.6709, 0.6081], ["Si", 0.3355, 0.1674, 0.6085], ["Si", 0.4988, 0.5002, 0.6094], ["Si", 0.6636, 0.8313, 0.609], ["Si", 0.4994, 0.0002, 0.6085], ["Si", 0.6653, 0.3349, 0.6071], ["Si", 0.8353, 0.6772, 0.6066], ["Si", 0.8284, 0.1632, 0.6085], ["C", 0.1665, 0.6685, 0.5935], ["C", 0.3339, 0.0015, 0.5939], ["C", 0.1686, 0.1695, 0.5948], ["C", 0.3319, 0.5019, 0.5953], ["C", 0.4999, 0.8345, 0.5943], ["C", 0.499, 0.3346, 0.5941], ["C", 0.664, 0.6668, 0.5938], ["C", 0.8319, 0.9983, 0.5946], ["C", 0.6652, 0.1675, 0.5939], ["C", 0.8341, 0.5047, 0.5947], ["C", 0.003, 0.8393, 0.5931], ["C", 0.9984, 0.3341, 0.5952], ["Si", 0.1667, 0.6667, 0.5517], ["Si", 0.3336, 0.0005, 0.552], ["Si", 0.1671, 0.1673, 0.5524], ["Si", 0.333, 0.5002, 0.5527], ["Si", 0.5001, 0.8335, 0.5522], ["Si", 0.4995, 0.3335, 0.5521], ["Si", 0.6657, 0.6665, 0.5521], ["Si", 0.8329, 0.9994, 0.5524], ["Si", 0.6663, 0.1665, 0.5521], ["Si", 0.8335, 0.5007, 0.5522], ["Si", 0.0006, 0.8348, 0.5516], ["Si", 0.9998, 0.3334, 0.5526], ["C", 0.1667, 0.5, 0.5381], ["C", 0.3333, 0.8333, 0.5381], ["C", 0.1667, 1.0, 0.5381], ["C", 0.3333, 0.3333, 0.5381], ["C", 0.5, 0.6667, 0.5381], ["C", 0.5, 0.1667, 0.5381], ["C", 0.6667, 0.5, 0.5381], ["C", 0.8333, 0.8333, 0.5381], ["C", 0.6667, 1.0, 0.5381], ["C", 0.8333, 0.3333, 0.5381], ["C", 0.0, 0.6667, 0.5381], ["C", 0.0, 0.1667, 0.5381], ["Si", 0.1667, 0.5, 0.4961], ["Si", 0.3333, 0.8333, 0.4961], ["Si", 0.1667, 1.0, 0.4961], ["Si", 0.3333, 0.3333, 0.4961], ["Si", 0.5, 0.6667, 0.4961], ["Si", 0.5, 0.1667, 0.4961], ["Si", 0.6667, 0.5, 0.4961], ["Si", 0.8333, 0.8333, 0.4961], ["Si", 0.6667, 1.0, 0.4961], ["Si", 0.8333, 0.3333, 0.4961], ["Si", 0.0, 0.6667, 0.4961], ["Si", 0.0, 0.1667, 0.4961], ["C", 0.1667, 0.6667, 0.4821], ["C", 0.3333, 0.0, 0.4821], ["C", 0.1667, 0.1667, 0.4821], ["C", 0.3333, 0.5, 0.4821], ["C", 0.5, 0.8333, 0.4821], ["C", 0.5, 0.3333, 0.4821], ["C", 0.6667, 0.6667, 0.4821], ["C", 0.8333, 0.0, 0.4821], ["C", 0.6667, 0.1667, 0.4821], ["C", 0.8333, 0.5, 0.4821], ["C", 0.0, 0.8333, 0.4821], ["C", 0.0, 0.3333, 0.4821], ["Si", 0.1667, 0.6667, 0.4402], ["Si", 0.3333, 0.0, 0.4402], ["Si", 0.1667, 0.1667, 0.4402], ["Si", 0.3333, 0.5, 0.4402], ["Si", 0.5, 0.8333, 0.4402], ["Si", 0.5, 0.3333, 0.4402], ["Si", 0.6667, 0.6667, 0.4402], ["Si", 0.8333, 0.0, 0.4402], ["Si", 0.6667, 0.1667, 0.4402], ["Si", 0.8333, 0.5, 0.4402], ["Si", 0.0, 0.8333, 0.4402], ["Si", 0.0, 0.3333, 0.4402], ["C", 1.0, 0.5, 0.4264], ["C", 0.1667, 0.8333, 0.4264], ["C", 0.0, 0.0, 0.4264], ["C", 0.1667, 0.3333, 0.4264], ["C", 0.3333, 0.6667, 0.4264], ["C", 0.3333, 0.1667, 0.4264], ["C", 0.5, 0.5, 0.4264], ["C", 0.6667, 0.8333, 0.4264], ["C", 0.5, 1.0, 0.4264], ["C", 0.6667, 0.3333, 0.4264], ["C", 0.8333, 0.6667, 0.4264], ["C", 0.8333, 0.1667, 0.4264], ["Si", 1.0, 0.5, 0.3844], ["Si", 0.1667, 0.8333, 0.3844], ["Si", 0.0, 0.0, 0.3844], ["Si", 0.1667, 0.3333, 0.3844], ["Si", 0.3333, 0.6667, 0.3844], ["Si", 0.3333, 0.1667, 0.3844], ["Si", 0.5, 0.5, 0.3844], ["Si", 0.6667, 0.8333, 0.3844], ["Si", 0.5, 1.0, 0.3844], ["Si", 0.6667, 0.3333, 0.3844], ["Si", 0.8333, 0.6667, 0.3844], ["Si", 0.8333, 0.1667, 0.3844], ["C", 0.1667, 0.6667, 0.3704], ["C", 0.3333, 0.0, 0.3704], ["C", 0.1667, 0.1667, 0.3704], ["C", 0.3333, 0.5, 0.3704], ["C", 0.5, 0.8333, 0.3704], ["C", 0.5, 0.3333, 0.3704], ["C", 0.6667, 0.6667, 0.3704], ["C", 0.8333, 0.0, 0.3704], ["C", 0.6667, 0.1667, 0.3704], ["C", 0.8333, 0.5, 0.3704], ["C", 0.0, 0.8333, 0.3704], ["C", 0.0, 0.3333, 0.3704], ["H", 0.1667, 0.6667, 0.3467], ["H", 0.3333, 0.0, 0.3467], ["H", 0.1667, 0.1667, 0.3467], ["H", 0.3333, 0.5, 0.3467], ["H", 0.5, 0.8333, 0.3467], ["H", 0.5, 0.3333, 0.3467], ["H", 0.6667, 0.6667, 0.3467], ["H", 0.8333, 0.0, 0.3467], ["H", 0.6667, 0.1667, 0.3467], ["H", 0.8333, 0.5, 0.3467], ["H", 0.0, 0.8333, 0.3467], ["H", 0.0, 0.3333, 0.3467], ["Si", 0.0001, 0.506, 0.0022], ["Si", 0.1745, 0.8377, 0.9993], ["Si", 0.9947, 0.9954, 0.9988], ["Si", 0.1661, 0.3377, 0.9995], ["Si", 0.3348, 0.6704, 0.0007], ["Si", 0.3394, 0.1654, 0.9989], ["Si", 0.4968, 0.5017, 0.9998], ["Si", 0.6668, 0.834, 0.0009], ["Si", 0.5039, 0.0018, 0.0013], ["Si", 0.6683, 0.3362, 0.0003], ["Si", 0.8326, 0.6694, 0.9991], ["Si", 0.8345, 0.1674, 0.0003], ["C", 0.169, 0.6712, 0.0146], ["C", 0.3368, 0.0019, 0.0143], ["C", 0.1673, 0.1662, 0.011], ["C", 0.3317, 0.5012, 0.0143], ["C", 0.5022, 0.8355, 0.0145], ["C", 0.4995, 0.3343, 0.0134], ["C", 0.6663, 0.667, 0.0139], ["C", 0.8341, 0.0003, 0.0142], ["C", 0.6683, 0.1691, 0.0143], ["C", 0.8317, 0.5037, 0.0146], ["C", 0.0029, 0.8341, 0.0128], ["C", 0.0008, 0.3363, 0.0142], ["Si", 0.1672, 0.6678, 0.0561], ["Si", 0.3337, 0.0004, 0.056], ["Si", 0.1668, 0.1665, 0.0548], ["Si", 0.3328, 0.5, 0.0558], ["Si", 0.5005, 0.8337, 0.0561], ["Si", 0.4997, 0.3333, 0.0555], ["Si", 0.6667, 0.6664, 0.0557], ["Si", 0.8336, 0.9999, 0.0559], ["Si", 0.667, 0.1672, 0.0559], ["Si", 0.8326, 0.5009, 0.056], ["Si", 0.0005, 0.8332, 0.0553], ["Si", 0.0004, 0.3339, 0.0559], ["C", 0.1667, 0.5, 0.0697], ["C", 0.3333, 0.8333, 0.0697], ["C", 0.1667, 1.0, 0.0697], ["C", 0.3333, 0.3333, 0.0697], ["C", 0.5, 0.6667, 0.0697], ["C", 0.5, 0.1667, 0.0697], ["C", 0.6667, 0.5, 0.0697], ["C", 0.8333, 0.8333, 0.0697], ["C", 0.6667, 1.0, 0.0697], ["C", 0.8333, 0.3333, 0.0697], ["C", 0.0, 0.6667, 0.0697], ["C", 0.0, 0.1667, 0.0697], ["Si", 0.1667, 0.5, 0.1117], ["Si", 0.3333, 0.8333, 0.1117], ["Si", 0.1667, 1.0, 0.1117], ["Si", 0.3333, 0.3333, 0.1117], ["Si", 0.5, 0.6667, 0.1117], ["Si", 0.5, 0.1667, 0.1117], ["Si", 0.6667, 0.5, 0.1117], ["Si", 0.8333, 0.8333, 0.1117], ["Si", 0.6667, 1.0, 0.1117], ["Si", 0.8333, 0.3333, 0.1117], ["Si", 0.0, 0.6667, 0.1117], ["Si", 0.0, 0.1667, 0.1117], ["C", 0.1667, 0.6667, 0.1257], ["C", 0.3333, 0.0, 0.1257], ["C", 0.1667, 0.1667, 0.1257], ["C", 0.3333, 0.5, 0.1257], ["C", 0.5, 0.8333, 0.1257], ["C", 0.5, 0.3333, 0.1257], ["C", 0.6667, 0.6667, 0.1257], ["C", 0.8333, 0.0, 0.1257], ["C", 0.6667, 0.1667, 0.1257], ["C", 0.8333, 0.5, 0.1257], ["C", 0.0, 0.8333, 0.1257], ["C", 0.0, 0.3333, 0.1257], ["Si", 0.1667, 0.6667, 0.1675], ["Si", 0.3333, 0.0, 0.1675], ["Si", 0.1667, 0.1667, 0.1675], ["Si", 0.3333, 0.5, 0.1675], ["Si", 0.5, 0.8333, 0.1675], ["Si", 0.5, 0.3333, 0.1675], ["Si", 0.6667, 0.6667, 0.1675], ["Si", 0.8333, 0.0, 0.1675], ["Si", 0.6667, 0.1667, 0.1675], ["Si", 0.8333, 0.5, 0.1675], ["Si", 0.0, 0.8333, 0.1675], ["Si", 0.0, 0.3333, 0.1675], ["C", 1.0, 0.5, 0.1814], ["C", 0.1667, 0.8333, 0.1814], ["C", 0.0, 0.0, 0.1814], ["C", 0.1667, 0.3333, 0.1814], ["C", 0.3333, 0.6667, 0.1814], ["C", 0.3333, 0.1667, 0.1814], ["C", 0.5, 0.5, 0.1814], ["C", 0.6667, 0.8333, 0.1814], ["C", 0.5, 1.0, 0.1814], ["C", 0.6667, 0.3333, 0.1814], ["C", 0.8333, 0.6667, 0.1814], ["C", 0.8333, 0.1667, 0.1814], ["Si", 1.0, 0.5, 0.2234], ["Si", 0.1667, 0.8333, 0.2234], ["Si", 0.0, 0.0, 0.2234], ["Si", 0.1667, 0.3333, 0.2234], ["Si", 0.3333, 0.6667, 0.2234], ["Si", 0.3333, 0.1667, 0.2234], ["Si", 0.5, 0.5, 0.2234], ["Si", 0.6667, 0.8333, 0.2234], ["Si", 0.5, 1.0, 0.2234], ["Si", 0.6667, 0.3333, 0.2234], ["Si", 0.8333, 0.6667, 0.2234], ["Si", 0.8333, 0.1667, 0.2234], ["C", 0.1667, 0.6667, 0.2373], ["C", 0.3333, 0.0, 0.2373], ["C", 0.1667, 0.1667, 0.2373], ["C", 0.3333, 0.5, 0.2373], ["C", 0.5, 0.8333, 0.2373], ["C", 0.5, 0.3333, 0.2373], ["C", 0.6667, 0.6667, 0.2373], ["C", 0.8333, 0.0, 0.2373], ["C", 0.6667, 0.1667, 0.2373], ["C", 0.8333, 0.5, 0.2373], ["C", 0.0, 0.8333, 0.2373], ["C", 0.0, 0.3333, 0.2373], ["H", 0.1667, 0.6667, 0.2611], ["H", 0.3333, 0.0, 0.2611], ["H", 0.1667, 0.1667, 0.2611], ["H", 0.3333, 0.5, 0.2611], ["H", 0.5, 0.8333, 0.2611], ["H", 0.5, 0.3333, 0.2611], ["H", 0.6667, 0.6667, 0.2611], ["H", 0.8333, 0.0, 0.2611], ["H", 0.6667, 0.1667, 0.2611], ["H", 0.8333, 0.5, 0.2611], ["H", 0.0, 0.8333, 0.2611], ["H", 0.0, 0.3333, 0.2611], ["Y", 0.9655, 0.3195, 0.6713], ["O", 0.1683, 0.8276, 0.6431], ["Y", 0.7659, 0.1971, 0.803], ["O", 0.7943, 0.4863, 0.9102], ["O", 0.3276, 0.811, 0.8401], ["Ta", 0.0892, 0.9406, 0.8729], ["Y", 0.5847, 0.3963, 0.8111], ["O", 0.337, 0.6772, 0.9652], ["O", 0.7785, 0.3372, 0.6978], ["O", 0.8119, 0.4209, 0.7927], ["Y", 0.8213, 0.5298, 0.67], ["Y", 0.0437, 0.473, 0.8697], ["O", 0.5976, 0.4194, 0.7588], ["O", 0.8357, 0.1696, 0.9648], ["Ta", 0.7888, 0.8267, 0.9329], ["Ta", 0.2211, 0.7474, 0.6753], ["O", 0.3487, 0.8014, 0.7609], ["O", 0.9222, 0.9464, 0.8539], ["O", 0.2143, 0.2723, 0.7594], ["O", 0.157, 0.3241, 0.6463], ["O", 0.8652, 0.2592, 0.8923], ["Y", 0.6647, 0.2658, 0.8705], ["Y", 0.3009, 0.5292, 0.932], ["Y", 0.6822, 0.6528, 0.7411], ["O", 0.0424, 0.2234, 0.702], ["O", 0.0478, 0.666, 0.6984], ["Ta", 0.4213, 0.7687, 0.8691], ["O", 0.0907, 0.1173, 0.893], ["O", 0.6426, 0.8186, 0.7106], ["O", 0.1651, 0.3401, 0.9625], ["Y", 0.8318, 0.4196, 0.744], ["O", 0.6783, 0.8026, 0.7717], ["Y", 0.7756, 0.6218, 0.8719], ["Ta", 0.9118, 0.1164, 0.8747], ["O", 0.4218, 0.8676, 0.9055], ["O", 0.5722, 0.1922, 0.8262], ["O", 0.7745, 0.0898, 0.8457], ["O", 0.5249, 0.171, 0.913], ["O", 0.6553, 0.819, 0.6456], ["Y", 0.5154, 0.1619, 0.6732], ["O", 0.7334, 0.6341, 0.6964], ["O", 0.5908, 0.7921, 0.8549], ["O", 0.133, 0.8897, 0.7892], ["Y", 0.1725, 0.1255, 0.7998], ["O", 0.3427, 0.1649, 0.6453], ["O", 0.6751, 0.8331, 0.9646], ["O", 0.3296, 0.6842, 0.6451], ["O", 0.3585, 0.3396, 0.8175], ["O", 0.4339, 0.507, 0.7339], ["Y", 0.9843, 0.198, 0.7473], ["O", 0.3816, 0.2254, 0.7075], ["O", 0.8461, 0.7039, 0.6423], ["O", 0.0424, 0.4289, 0.7506], ["O", 0.5924, 0.9738, 0.7971], ["Y", 0.5943, 0.9222, 0.7488], ["O", 0.5625, 0.4063, 0.867], ["Y", 0.9443, 0.6616, 0.8045], ["O", 0.8197, 0.1538, 0.6445], ["Y", 0.8544, 0.3377, 0.9375], ["O", 0.9924, 0.5192, 0.9666], ["O", 0.3748, 0.1534, 0.7723], ["O", 0.4949, 0.5005, 0.6454], ["O", 0.3431, 0.3552, 0.9135], ["O", 0.0751, 0.2907, 0.8568], ["O", 0.7612, 0.1674, 0.7533], ["Y", 0.1702, 0.1599, 0.938], ["Y", 0.4858, 0.6491, 0.6757], ["O", 0.9447, 0.0929, 0.7934], ["O", 0.9335, 0.8082, 0.9068], ["O", 0.4862, 0.5015, 0.964], ["O", 0.9792, 0.9824, 0.9618], ["Y", 0.835, 0.8569, 0.677], ["O", 0.3127, 0.9127, 0.6984], ["O", 0.3477, 0.1509, 0.9615], ["O", 0.8109, 0.9832, 0.9087], ["O", 0.8509, 0.4621, 0.851], ["O", 0.0302, 0.9561, 0.7098], ["O", 0.0064, 0.0063, 0.645], ["O", 0.6626, 0.3372, 0.6437], ["Y", 0.3779, 0.9578, 0.7999], ["O", 0.8355, 0.6853, 0.9621], ["O", 0.6731, 0.3421, 0.9642], ["O", 0.6487, 0.6605, 0.9129], ["Ta", 0.3982, 0.307, 0.7447], ["O", 0.007, 0.5162, 0.6451], ["Y", 0.7451, 0.8834, 0.8157], ["Y", 0.5707, 0.4185, 0.9298], ["Y", 0.1728, 0.1545, 0.6765], ["O", 0.7505, 0.6502, 0.8215], ["O", 0.2885, 0.6324, 0.6992], ["Y", 0.0202, 0.6864, 0.9333], ["O", 0.9042, 0.6621, 0.7549], ["O", 0.1952, 0.8496, 0.9625], ["O", 0.0304, 0.757, 0.8562], ["O", 0.2302, 0.0768, 0.8471], ["O", 0.4974, 0.0003, 0.9647], ["O", 0.4952, 0.0006, 0.6446], ["O", 0.0939, 0.5363, 0.9143], ["Ta", 0.3905, 0.9998, 0.9316], ["Y", 0.1087, 0.8417, 0.7348], ["O", 0.3117, 0.5696, 0.877], ["Y", 0.3112, 0.3252, 0.8644], ["Y", 0.2697, 0.5751, 0.7443], ["O", 0.217, 0.9618, 0.9084]]}, "structure_after_r2scan": {"lattice_angstrom": [[9.228, 5.328, 0.0], [-9.228, 5.328, 0.0], [0.0, 0.0, 45.091]], "sites_fractional": [["Si", 0.0018, 0.5023, 0.6078], ["Si", 0.1663, 0.8328, 0.6069], ["Si", 0.0002, 0.0001, 0.6081], ["Si", 0.1657, 0.3311, 0.6098], ["Si", 0.3323, 0.669, 0.6073], ["Si", 0.3353, 0.1653, 0.6085], ["Si", 0.4992, 0.4983, 0.6087], ["Si", 0.6639, 0.8302, 0.6086], ["Si", 0.4999, 0.9991, 0.6082], ["Si", 0.6648, 0.3333, 0.6065], ["Si", 0.8346, 0.6738, 0.6068], ["Si", 0.8293, 0.1644, 0.6082], ["C", 0.1662, 0.6666, 0.5934], ["C", 0.3332, 0.9991, 0.594], ["C", 0.168, 0.167, 0.5949], ["C", 0.3314, 0.4997, 0.5952], ["C", 0.5001, 0.8332, 0.5941], ["C", 0.4983, 0.3326, 0.5937], ["C", 0.6648, 0.6656, 0.5936], ["C", 0.8319, 0.9982, 0.5947], ["C", 0.6655, 0.1665, 0.5935], ["C", 0.8343, 0.5028, 0.5946], ["C", 0.0023, 0.8363, 0.5933], ["C", 0.9997, 0.3332, 0.595], ["Si", 0.1665, 0.6664, 0.5517], ["Si", 0.3333, 1.0, 0.5521], ["Si", 0.167, 0.1668, 0.5525], ["Si", 0.3327, 0.4996, 0.5526], ["Si", 0.5002, 0.8333, 0.5521], ["Si", 0.4992, 0.333, 0.552], ["Si", 0.6659, 0.6664, 0.5521], ["Si", 0.8328, 0.9993, 0.5524], ["Si", 0.6662, 0.1663, 0.552], ["Si", 0.8336, 0.5005, 0.5521], ["Si", 0.0007, 0.8343, 0.5517], ["Si", 0.0002, 0.3333, 0.5525], ["C", 0.1667, 0.5, 0.5381], ["C", 0.3333, 0.8333, 0.5381], ["C", 0.1667, 1.0, 0.5381], ["C", 0.3333, 0.3333, 0.5381], ["C", 0.5, 0.6667, 0.5381], ["C", 0.5, 0.1667, 0.5381], ["C", 0.6667, 0.5, 0.5381], ["C", 0.8333, 0.8333, 0.5381], ["C", 0.6667, 1.0, 0.5381], ["C", 0.8333, 0.3333, 0.5381], ["C", 0.0, 0.6667, 0.5381], ["C", 0.0, 0.1667, 0.5381], ["Si", 0.1667, 0.5, 0.4961], ["Si", 0.3333, 0.8333, 0.4961], ["Si", 0.1667, 1.0, 0.4961], ["Si", 0.3333, 0.3333, 0.4961], ["Si", 0.5, 0.6667, 0.4961], ["Si", 0.5, 0.1667, 0.4961], ["Si", 0.6667, 0.5, 0.4961], ["Si", 0.8333, 0.8333, 0.4961], ["Si", 0.6667, 1.0, 0.4961], ["Si", 0.8333, 0.3333, 0.4961], ["Si", 0.0, 0.6667, 0.4961], ["Si", 0.0, 0.1667, 0.4961], ["C", 0.1667, 0.6667, 0.4821], ["C", 0.3333, 0.0, 0.4821], ["C", 0.1667, 0.1667, 0.4821], ["C", 0.3333, 0.5, 0.4821], ["C", 0.5, 0.8333, 0.4821], ["C", 0.5, 0.3333, 0.4821], ["C", 0.6667, 0.6667, 0.4821], ["C", 0.8333, 0.0, 0.4821], ["C", 0.6667, 0.1667, 0.4821], ["C", 0.8333, 0.5, 0.4821], ["C", 0.0, 0.8333, 0.4821], ["C", 0.0, 0.3333, 0.4821], ["Si", 0.1667, 0.6667, 0.4402], ["Si", 0.3333, 0.0, 0.4402], ["Si", 0.1667, 0.1667, 0.4402], ["Si", 0.3333, 0.5, 0.4402], ["Si", 0.5, 0.8333, 0.4402], ["Si", 0.5, 0.3333, 0.4402], ["Si", 0.6667, 0.6667, 0.4402], ["Si", 0.8333, 0.0, 0.4402], ["Si", 0.6667, 0.1667, 0.4402], ["Si", 0.8333, 0.5, 0.4402], ["Si", 0.0, 0.8333, 0.4402], ["Si", 0.0, 0.3333, 0.4402], ["C", 1.0, 0.5, 0.4264], ["C", 0.1667, 0.8333, 0.4264], ["C", 0.0, 0.0, 0.4264], ["C", 0.1667, 0.3333, 0.4264], ["C", 0.3333, 0.6667, 0.4264], ["C", 0.3333, 0.1667, 0.4264], ["C", 0.5, 0.5, 0.4264], ["C", 0.6667, 0.8333, 0.4264], ["C", 0.5, 1.0, 0.4264], ["C", 0.6667, 0.3333, 0.4264], ["C", 0.8333, 0.6667, 0.4264], ["C", 0.8333, 0.1667, 0.4264], ["Si", 1.0, 0.5, 0.3844], ["Si", 0.1667, 0.8333, 0.3844], ["Si", 0.0, 0.0, 0.3844], ["Si", 0.1667, 0.3333, 0.3844], ["Si", 0.3333, 0.6667, 0.3844], ["Si", 0.3333, 0.1667, 0.3844], ["Si", 0.5, 0.5, 0.3844], ["Si", 0.6667, 0.8333, 0.3844], ["Si", 0.5, 1.0, 0.3844], ["Si", 0.6667, 0.3333, 0.3844], ["Si", 0.8333, 0.6667, 0.3844], ["Si", 0.8333, 0.1667, 0.3844], ["C", 0.1667, 0.6667, 0.3704], ["C", 0.3333, 0.0, 0.3704], ["C", 0.1667, 0.1667, 0.3704], ["C", 0.3333, 0.5, 0.3704], ["C", 0.5, 0.8333, 0.3704], ["C", 0.5, 0.3333, 0.3704], ["C", 0.6667, 0.6667, 0.3704], ["C", 0.8333, 0.0, 0.3704], ["C", 0.6667, 0.1667, 0.3704], ["C", 0.8333, 0.5, 0.3704], ["C", 0.0, 0.8333, 0.3704], ["C", 0.0, 0.3333, 0.3704], ["H", 0.1667, 0.6667, 0.3467], ["H", 0.3333, 0.0, 0.3467], ["H", 0.1667, 0.1667, 0.3467], ["H", 0.3333, 0.5, 0.3467], ["H", 0.5, 0.8333, 0.3467], ["H", 0.5, 0.3333, 0.3467], ["H", 0.6667, 0.6667, 0.3467], ["H", 0.8333, 0.0, 0.3467], ["H", 0.6667, 0.1667, 0.3467], ["H", 0.8333, 0.5, 0.3467], ["H", 0.0, 0.8333, 0.3467], ["H", 0.0, 0.3333, 0.3467], ["Si", 0.9993, 0.5035, 0.0019], ["Si", 0.1746, 0.8366, 0.9996], ["Si", 0.9925, 0.9916, 0.9985], ["Si", 0.1649, 0.3363, 0.9992], ["Si", 0.3332, 0.6681, 1.0], ["Si", 0.3382, 0.1653, 0.9988], ["Si", 0.4961, 0.499, 0.9996], ["Si", 0.6654, 0.8312, 0.0005], ["Si", 0.503, 1.0, 0.0011], ["Si", 0.6678, 0.3323, 0.0005], ["Si", 0.8321, 0.6659, 0.9991], ["Si", 0.8336, 0.1644, 0.9999], ["C", 0.1682, 0.6692, 0.0143], ["C", 0.3365, 0.0014, 0.0141], ["C", 0.1653, 0.1643, 0.0108], ["C", 0.3314, 0.4999, 0.0139], ["C", 0.5009, 0.8331, 0.014], ["C", 0.4998, 0.3329, 0.0133], ["C", 0.6657, 0.6647, 0.0135], ["C", 0.8325, 0.9974, 0.0139], ["C", 0.6678, 0.166, 0.0142], ["C", 0.8312, 0.5009, 0.0144], ["C", 0.0023, 0.8316, 0.0126], ["C", 0.9997, 0.3343, 0.0139], ["Si", 0.167, 0.6674, 0.056], ["Si", 0.3338, 0.0004, 0.0559], ["Si", 0.1663, 0.1661, 0.0548], ["Si", 0.3326, 0.4999, 0.0557], ["Si", 0.5003, 0.8332, 0.0559], ["Si", 0.4997, 0.333, 0.0555], ["Si", 0.6665, 0.666, 0.0556], ["Si", 0.8332, 0.9994, 0.0557], ["Si", 0.6669, 0.1665, 0.0559], ["Si", 0.8325, 0.5004, 0.056], ["Si", 0.0004, 0.8327, 0.0553], ["Si", 0.0002, 0.3335, 0.0558], ["C", 0.1667, 0.5, 0.0697], ["C", 0.3333, 0.8333, 0.0697], ["C", 0.1667, 1.0, 0.0697], ["C", 0.3333, 0.3333, 0.0697], ["C", 0.5, 0.6667, 0.0697], ["C", 0.5, 0.1667, 0.0697], ["C", 0.6667, 0.5, 0.0697], ["C", 0.8333, 0.8333, 0.0697], ["C", 0.6667, 1.0, 0.0697], ["C", 0.8333, 0.3333, 0.0697], ["C", 0.0, 0.6667, 0.0697], ["C", 0.0, 0.1667, 0.0697], ["Si", 0.1667, 0.5, 0.1117], ["Si", 0.3333, 0.8333, 0.1117], ["Si", 0.1667, 1.0, 0.1117], ["Si", 0.3333, 0.3333, 0.1117], ["Si", 0.5, 0.6667, 0.1117], ["Si", 0.5, 0.1667, 0.1117], ["Si", 0.6667, 0.5, 0.1117], ["Si", 0.8333, 0.8333, 0.1117], ["Si", 0.6667, 1.0, 0.1117], ["Si", 0.8333, 0.3333, 0.1117], ["Si", 0.0, 0.6667, 0.1117], ["Si", 0.0, 0.1667, 0.1117], ["C", 0.1667, 0.6667, 0.1257], ["C", 0.3333, 0.0, 0.1257], ["C", 0.1667, 0.1667, 0.1257], ["C", 0.3333, 0.5, 0.1257], ["C", 0.5, 0.8333, 0.1257], ["C", 0.5, 0.3333, 0.1257], ["C", 0.6667, 0.6667, 0.1257], ["C", 0.8333, 0.0, 0.1257], ["C", 0.6667, 0.1667, 0.1257], ["C", 0.8333, 0.5, 0.1257], ["C", 0.0, 0.8333, 0.1257], ["C", 0.0, 0.3333, 0.1257], ["Si", 0.1667, 0.6667, 0.1675], ["Si", 0.3333, 0.0, 0.1675], ["Si", 0.1667, 0.1667, 0.1675], ["Si", 0.3333, 0.5, 0.1675], ["Si", 0.5, 0.8333, 0.1675], ["Si", 0.5, 0.3333, 0.1675], ["Si", 0.6667, 0.6667, 0.1675], ["Si", 0.8333, 0.0, 0.1675], ["Si", 0.6667, 0.1667, 0.1675], ["Si", 0.8333, 0.5, 0.1675], ["Si", 0.0, 0.8333, 0.1675], ["Si", 0.0, 0.3333, 0.1675], ["C", 1.0, 0.5, 0.1814], ["C", 0.1667, 0.8333, 0.1814], ["C", 0.0, 0.0, 0.1814], ["C", 0.1667, 0.3333, 0.1814], ["C", 0.3333, 0.6667, 0.1814], ["C", 0.3333, 0.1667, 0.1814], ["C", 0.5, 0.5, 0.1814], ["C", 0.6667, 0.8333, 0.1814], ["C", 0.5, 1.0, 0.1814], ["C", 0.6667, 0.3333, 0.1814], ["C", 0.8333, 0.6667, 0.1814], ["C", 0.8333, 0.1667, 0.1814], ["Si", 1.0, 0.5, 0.2234], ["Si", 0.1667, 0.8333, 0.2234], ["Si", 0.0, 0.0, 0.2234], ["Si", 0.1667, 0.3333, 0.2234], ["Si", 0.3333, 0.6667, 0.2234], ["Si", 0.3333, 0.1667, 0.2234], ["Si", 0.5, 0.5, 0.2234], ["Si", 0.6667, 0.8333, 0.2234], ["Si", 0.5, 1.0, 0.2234], ["Si", 0.6667, 0.3333, 0.2234], ["Si", 0.8333, 0.6667, 0.2234], ["Si", 0.8333, 0.1667, 0.2234], ["C", 0.1667, 0.6667, 0.2373], ["C", 0.3333, 0.0, 0.2373], ["C", 0.1667, 0.1667, 0.2373], ["C", 0.3333, 0.5, 0.2373], ["C", 0.5, 0.8333, 0.2373], ["C", 0.5, 0.3333, 0.2373], ["C", 0.6667, 0.6667, 0.2373], ["C", 0.8333, 0.0, 0.2373], ["C", 0.6667, 0.1667, 0.2373], ["C", 0.8333, 0.5, 0.2373], ["C", 0.0, 0.8333, 0.2373], ["C", 0.0, 0.3333, 0.2373], ["H", 0.1667, 0.6667, 0.2611], ["H", 0.3333, 0.0, 0.2611], ["H", 0.1667, 0.1667, 0.2611], ["H", 0.3333, 0.5, 0.2611], ["H", 0.5, 0.8333, 0.2611], ["H", 0.5, 0.3333, 0.2611], ["H", 0.6667, 0.6667, 0.2611], ["H", 0.8333, 0.0, 0.2611], ["H", 0.6667, 0.1667, 0.2611], ["H", 0.8333, 0.5, 0.2611], ["H", 0.0, 0.8333, 0.2611], ["H", 0.0, 0.3333, 0.2611], ["Y", 0.9713, 0.3151, 0.6727], ["O", 0.1652, 0.819, 0.6436], ["Y", 0.758, 0.1693, 0.8034], ["O", 0.7596, 0.4412, 0.908], ["O", 0.3196, 0.7798, 0.8401], ["Ta", 0.0807, 0.9113, 0.8726], ["Y", 0.5701, 0.3635, 0.8112], ["O", 0.3326, 0.6737, 0.9642], ["O", 0.7596, 0.3188, 0.6975], ["O", 0.8061, 0.393, 0.7928], ["Y", 0.8153, 0.5204, 0.6706], ["Y", 0.0412, 0.4481, 0.8694], ["O", 0.5917, 0.3926, 0.7581], ["O", 0.837, 0.1644, 0.9644], ["Ta", 0.7782, 0.8009, 0.9331], ["Ta", 0.2036, 0.7183, 0.6742], ["O", 0.3356, 0.7747, 0.7608], ["O", 0.9204, 0.9285, 0.8526], ["O", 0.1937, 0.2212, 0.7577], ["O", 0.1551, 0.3166, 0.6466], ["O", 0.8689, 0.2401, 0.8932], ["Y", 0.6604, 0.2432, 0.8713], ["Y", 0.3162, 0.5253, 0.9323], ["Y", 0.671, 0.6258, 0.7413], ["O", 0.0088, 0.1748, 0.7001], ["O", 0.0314, 0.6358, 0.6985], ["Ta", 0.4178, 0.7414, 0.8685], ["O", 0.0889, 0.0889, 0.8935], ["O", 0.6256, 0.8009, 0.7102], ["O", 0.1642, 0.3401, 0.962], ["Y", 0.8194, 0.3915, 0.744], ["O", 0.6766, 0.7855, 0.7702], ["Y", 0.7608, 0.5917, 0.8715], ["Ta", 0.9071, 0.0916, 0.8748], ["O", 0.4284, 0.8409, 0.906], ["O", 0.5659, 0.1648, 0.8265], ["O", 0.7649, 0.0634, 0.8469], ["O", 0.4977, 0.1378, 0.9113], ["O", 0.6557, 0.8163, 0.6451], ["Y", 0.5251, 0.1625, 0.6728], ["O", 0.7198, 0.6216, 0.6961], ["O", 0.5818, 0.7564, 0.8535], ["O", 0.1225, 0.8652, 0.7883], ["Y", 0.156, 0.094, 0.8002], ["O", 0.3424, 0.1611, 0.6452], ["O", 0.6699, 0.8225, 0.9639], ["O", 0.3285, 0.6801, 0.6443], ["O", 0.3423, 0.3104, 0.8163], ["O", 0.418, 0.4761, 0.7378], ["Y", 0.9693, 0.1657, 0.7464], ["O", 0.3778, 0.203, 0.7084], ["O", 0.8438, 0.6952, 0.6427], ["O", 0.0328, 0.3976, 0.7478], ["O", 0.5813, 0.9458, 0.7973], ["Y", 0.5803, 0.8989, 0.7488], ["O", 0.551, 0.3778, 0.8636], ["Y", 0.9309, 0.6321, 0.8043], ["O", 0.8236, 0.1637, 0.6441], ["Y", 0.8568, 0.3332, 0.9374], ["O", 0.9919, 0.5154, 0.9661], ["O", 0.3742, 0.1302, 0.7743], ["O", 0.4962, 0.4974, 0.6446], ["O", 0.3342, 0.3382, 0.9128], ["O", 0.0705, 0.2622, 0.856], ["O", 0.7486, 0.1419, 0.7532], ["Y", 0.1612, 0.1543, 0.9393], ["Y", 0.4824, 0.6436, 0.674], ["O", 0.9301, 0.0681, 0.7934], ["O", 0.9201, 0.7794, 0.9055], ["O", 0.4821, 0.4937, 0.9636], ["O", 0.976, 0.9724, 0.9617], ["Y", 0.8312, 0.8486, 0.6772], ["O", 0.2973, 0.8746, 0.6993], ["O", 0.3458, 0.158, 0.9615], ["O", 0.8063, 0.9577, 0.9081], ["O", 0.8475, 0.4361, 0.851], ["O", 0.0294, 0.9299, 0.7082], ["O", 0.0016, 0.9975, 0.6447], ["O", 0.6618, 0.3357, 0.6429], ["Y", 0.3689, 0.9342, 0.8011], ["O", 0.835, 0.6772, 0.9617], ["O", 0.6732, 0.3319, 0.9643], ["O", 0.634, 0.6383, 0.913], ["Ta", 0.3886, 0.2771, 0.7459], ["O", 0.0093, 0.513, 0.6453], ["Y", 0.7357, 0.8567, 0.815], ["Y", 0.5495, 0.3814, 0.9315], ["Y", 0.168, 0.1357, 0.6762], ["O", 0.7371, 0.6205, 0.8205], ["O", 0.2659, 0.5913, 0.6969], ["Y", 0.0286, 0.6849, 0.9333], ["O", 0.8918, 0.6335, 0.7545], ["O", 0.1993, 0.8496, 0.9623], ["O", 0.0134, 0.7318, 0.8536], ["O", 0.225, 0.0467, 0.8468], ["O", 0.4972, 0.9959, 0.9643], ["O", 0.4997, 0.0011, 0.6442], ["O", 0.0852, 0.5297, 0.9129], ["Ta", 0.3832, 0.9632, 0.9305], ["Y", 0.1015, 0.8147, 0.7345], ["O", 0.3033, 0.5446, 0.8769], ["Y", 0.3014, 0.2924, 0.8641], ["Y", 0.2591, 0.5521, 0.743], ["O", 0.2048, 0.9058, 0.9061]]}, "definitions": "The barrier for holes is the channel's valence edge less the insulator's, and that for electrons is the insulator's conduction edge less the channel's. By our own rule, the glass's valence edge passes over one filled level for every 20 anions, which in oxides usually puts it 0.2 to 0.7 eV under the highest, and with nitrogen can put it further. Its conduction edge passes over up to as many empty levels that are spread over fewer than ten atoms.", "run_times": ["r²SCAN and HSE06 on the channel's crystal (8 atoms): 8 s on 16 vCPUs (Intel Xeon).", "melt, quench and vibrations of the glass with PET-MAD, 6 runs (97 atoms): 1,615 to 3,636 s each on 4 vCPUs (AMD EPYC).", "r²SCAN relaxation of the glass in the DFT code, 6 runs (97 atoms): 122 to 611 s each on 16 vCPUs (AMD EPYC, Intel Xeon).", "levels of the glass in the DFT code, once with HSE06 and twice with dielectric-dependent PBE0, 6 runs (97 atoms): 213 to 469 s each on 16 vCPUs (AMD EPYC, Intel Xeon).", "melt and quench of the insulator on the channel with PET-MAD, 10 runs (272 atoms): 866 to 3,555 s each on 16 vCPUs (AMD EPYC).", "r²SCAN relaxation of the stack in the DFT code, 10 runs (368 atoms): 270 to 540 s each on 16 vCPUs (Intel Xeon)."]}